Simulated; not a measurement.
{"formula": "Na4UZr3Te8", "space_group": "R-3m", "property": "orbital make-up of the electronic states", "method": {"name": "r²SCAN+rVV10, with Löwdin's projections of the states", "program": "our DFT code", "known_error": "In our tests on 61 crystals, our DFT code and VASP agreed within 0.05 eV on a centre and 1 point on a share nine times in ten, but another choice of orbitals often changes a share by 10 to 60% of itself, and typically moves a centre by 0.1 eV, or by 0.3 for an early metal's d and 0.7 for a metal's p."}, "notes": ["Our DFT code projects the states on free atoms' orbitals, made orthogonal by Löwdin's method, and our own script averages over energy, so counts and shares are approximate.", "A shell's centre is the mean energy of the middle 80% of its filled states, over all its element's atoms, and its marks are the means around their 10% and 90% points. Its count includes its share of the bonds, so a formally empty shell has one too.", "Energies are from the Fermi level, and states are counted down to −12 eV, or −17 for U 6d, Zr 4d, Te 5s and Te 5p. A shell may have gaps between its marks, so its centre is a mean and needn't be a level. Weight in a distant band can pull a mark far out, and the centre too.", "In reality the 5f states of U are much changed by spin–orbit coupling and by correlation, which are left out, so their figures are only a rough guide.", "Densities of states are of both spins, and are converged to about 5%, except beside narrow peaks and in dips. Those at the Fermi level are averaged over about 0.1 eV, so beside a steep edge they take in its tail.", "The rest of the states lies in shells that aren't named, such as most elements' outer s, or in no orbital, as between the atoms. Most metals' empty p shells aren't projected on, so their neighbours' counts and shares take in part of that weight.", "The d shell of U is wide enough to take in part of the neighbours' states, so its weight in the filled states and at the Fermi level can be too high.", "These states are calculated without spin–orbit coupling, which would split Te 5p.", "The remaining notes are on the crystal's structure and ground state.", "A partly filled 5f shell has several states in r²SCAN, and a calculation can end in one that is up to 0.1 eV per atom above the lowest, with another gap and another ranking of the magnetic orders. In our tests, r²SCAN's volumes for metals with moments on uranium ran from 4% too small to 7% too large.", "Spin–orbit coupling, which is left out, splits the 5f bands of uranium, and DFT can miss strong correlation in them, so the real states at the Fermi level may be quite different.", "r²SCAN+rVV10 can give a metal moments that are too large, or that the real one lacks, and can choose the wrong order."], "caution": "The crystal's structure or ground state is in some doubt; see the notes after the results.", "structure": {"cell": {"a": 8.331, "c": 22.936}, "sites": [["Na", "3a", 0, 0, 0], ["Na", "9e", 0.5, 0, 0], ["U", "3b", 0, 0, 0.5], ["Zr", "9d", 0.5, 0, 0.5], ["Te", "6c", 0, 0, 0.242], ["Te", "18h", 0.1598, 0.8402, 0.0885]], "relaxed_in": "r²SCAN+rVV10", "starting_structure": "a calculated one from the Alexandria database"}, "values": {"filled_shells": {"U 6d": {"electrons_per_atom": 2.5, "centre_eV": null, "lower_mark_eV": null, "upper_mark_eV": -1.1}, "U 5f": {"electrons_per_atom": 3.1, "centre_eV": -0.97, "lower_mark_eV": -2.6, "upper_mark_eV": -0.4}, "Zr 4d": {"electrons_per_atom": 2.9, "centre_eV": -2.84, "lower_mark_eV": null, "upper_mark_eV": -0.2}, "Te 5s": {"electrons_per_atom": 1.7, "centre_eV": -11.86, "lower_mark_eV": -12.3, "upper_mark_eV": -10.7}, "Te 5p": {"electrons_per_atom": 4.7, "centre_eV": -3.5, "lower_mark_eV": -4.9, "upper_mark_eV": -2.2}}, "states_at_the_fermi_level_per_eV_per_atom": 0.43, "mean_states_per_eV_per_atom_in_ranges_from_the_fermi_level": {"−1.5 to 0 eV": 0.26, "−0.3 to 0 eV": 0.44, "0 to 0.3 eV": 0.5, "0 to 1.5 eV": 0.82}, "shares_at_the_fermi_level_percent": {"Zr 4d": 69, "Te 5p": 11, "U 6d": 7, "U 5f": 5, "the rest": 7}, "states_at_the_fermi_level_per_eV_per_atom_of_its_element": {"U 6d": 0.51, "U 5f": 0.35, "Zr 4d": 1.57, "Te 5s": 0.004, "Te 5p": 0.096}}, "ground_state": {"method": "r²SCAN+rVV10", "program": "our DFT code", "energy_above_hull_meV_per_atom": 27, "magnetic_order": "antiferromagnetic", "kind_of_order_is_decided_in_this_method": false}, "notes_on_the_results": {"notes": ["Part of U 6d lies far down, among the s bands, which pull its lower mark down to −11.3 eV, and can pull its centre too, which comes out at −4.21 eV, so neither is given as a value.", "Part of Zr 4d lies far down, among the s bands, which pull its lower mark down to −7.2 eV, so that isn't given as a value.", "Within 1.5 eV of the Fermi level the density of states, per eV and atom and averaged over about 0.1 eV, is highest (1.14) at +1.35 eV. Unaveraged, it is under 0.002, as in a gap or a very light band, from about −1.27 to −0.92 eV.", "The remaining notes are on the crystal's structure and ground state.", "The ground state's moments on uranium are the spins alone, without the orbital moments that spin–orbit coupling brings. The real moments on uranium, and their order, may be quite different, and in many such metals they vanish.", "The magnetic order is undecided, since the lowest states are too close to rank with confidence."]}, "run_times": {"this_property": ["Our DFT code, r²SCAN+rVV10 single point with density of states (32 atoms, 5×5×5 k-mesh, 9×9×9 k-mesh for the density of states, spin-polarised): 19 min on 16 vCPUs (Intel Xeon)."]}}